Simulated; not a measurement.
{"step": "CO* → C* + O*", "face": "CoSi(100)", "about": "Part of a network of reactions for the thermal atomic layer deposition of CoSi on itself. The slab was cut from the crystal at rev-vdW-DF2's lattice (a = 4.419 Å), and is 7.5 Å thick, with its lowest 50% of atoms held and Co and Si outermost. In rev-vdW-DF2 it had the lowest surface energy, by only 1 to 3%, of 29 endings of 6 low-index faces that aren't polar, each in its smallest cell, at chemical potentials midway between those of the film's equilibria with its two neighbouring solids. In rev-vdW-DF2's tests of this slab with Cl, CO and an adatom, a finer k-mesh than the energies' moved an energy of adsorption by up to 0.008 eV (0.5%), a wider cell (where the site was the same) by 0.005 eV (0.3%), and more held layers by 0.01 eV (0.7%), where the percentages are of those energies' mean size. The clean slab has no moment in rev-vdW-DF2, but r²SCAN+rVV10 has a magnetic state that is 20 meV an atom lower, which isn't used.", "method": "Plane-wave PAW DFT in our DFT code. rev-vdW-DF2 made the structures and vibrations, from starts that learned potentials proposed, and r²SCAN+rVV10, optB88-vdW and RPBE are single points on those structures. optB88-vdW is close kin to rev-vdW-DF2, so their agreement shows little, and RPBE has no dispersion, so it binds large fragments too weakly. A star marks what is adsorbed. Each fragment is alone in its cell on a clean face, where a film that grows is crowded and rough. Energies are electronic, with no zero-point energy unless they say so. The slab is Co48Si48, with its lowest 48 atoms held, in a cell of 1.17 nm² by 22.5 Å, with a dipole correction. Its k-mesh is 2×2 shifted for structures and 3×3 for energies, which are extrapolated from a Gaussian smearing of 0.2 eV. Each energy had a search for lower electronic states. rev-vdW-DF2's also tested for a magnet, and the other methods have spin only where it found one. Wavenumbers are with the slab held still, so by the reduced mass the stretch of a bond to one of its atoms is too low, by up to about half where that atom is much the lighter. Reactants and products are each at their lowest found, and apart, from runs that aren't among those timed here. Free molecules and solids were relaxed in rev-vdW-DF2 too, in cells and meshes of their own, and each method has one cutoff for them and the slab. Atoms count as bonded within 1.22 times the sum of their covalent radii plus 0.1 Å, and hollows of different stacking aren't told apart.", "search": "The learned potential PET-MAD began 18 scans and 40 guesses with the bonds half made, and refined the lowest, which it also tried at 24 other places. Another learned potential climbed from 32 copies of the lowest tops. DFT tried 4 of the lowest paths, and a lower one may exist. Moves between sites and conformers are taken to be faster than the step. One calculator jumped between all these structures, which is the likely cause of any warning on its trajectory's energy.", "known_errors": ["Against 15 barriers of small molecules on Ru, Rh, Ir and NiAl, derived from measurements (three are those of functionals that match molecular beams, one of them RPBE), the mean absolute error was 0.41 eV (46% of the mean size) in rev-vdW-DF2, 0.50 (55%) in r²SCAN+rVV10, 0.35 (39%) in optB88-vdW and 0.16 (18%) in RPBE. On average rev-vdW-DF2 put the 7 from the gas 0.56 eV (77%) too low, the 5 splittings on the surface 0.29 eV (31%) too low and the 3 recombinations 0.28 eV (22%) too high. In rev-vdW-DF2, 29 differences between them of over 0.2 eV (0.87 on average) were 58% off, and 86% had the right sign. So rev-vdW-DF2 missed our pass mark (0.2 eV and 25%, with differences under 50% off and 85% right in sign). RPBE met it. Trends between faces are barely tested. No measured case had a halogen, a precursor or a large ligand, or was on Mo or a silicide.", "A random 162 steps were searched again on PET-MAD alone, about three times as hard and from another seed. In rev-vdW-DF2 its top was over 0.1 eV lower (about 14% of a typical barrier) in 24, and that much higher in 11. Only 10 of the lower ones were converged saddles that lead to the products, and those were at most 0.5 eV lower.", "As a test of the program alone, VASP made r²SCAN+rVV10 single points on the same structures for 1099 steps of smaller fragments without spin. Its barriers differed from our DFT code's by a mean 0.004 eV (0.6% of their mean size), and by at most 0.03."], "outcome": "The top is a saddle that was converged on DFT's forces, with a negative curvature along its mode. DFT relaxations from its two sides gave the structures before and after it. Those could stop at 0.05 eV/Å, so either may be a shelf and no true minimum.", "top_above_the_reactants_eV": {"rev-vdW-DF2": 2.74, "r²SCAN+rVV10": 2.84, "optB88-vdW": 2.79, "RPBE": 3.03, "range": "0.29 eV, 10% of their mean size (0.10 eV without RPBE)"}, "top_above_the_free_molecule_eV": {"rev-vdW-DF2": 0.65, "r²SCAN+rVV10": 0.58, "optB88-vdW": 0.74, "RPBE": 1.31, "range": "0.73 eV, 89% of their mean size (0.16 eV without RPBE)", "signs": "agree"}, "reaction_energy_eV": {"rev-vdW-DF2": 1.45, "r²SCAN+rVV10": 1.52, "optB88-vdW": 1.36, "RPBE": 2.04, "range": "0.68 eV, 43% of their mean size (0.16 eV without RPBE)", "signs": "agree"}, "rates": {"about": "By transition-state theory, at kT/h over the highest in free energy of the top and the two sides, with no tunnelling, diffusion or count of equivalent paths. Where two fragments meet, a constant is per site, and is to be multiplied by both coverages. The adsorbate's atoms vibrate harmonically on a rigid slab, with imaginary modes and those under 50 cm⁻¹ raised to that, which understates the entropy of what is loosely bound.", "°C": [200, 300, 400], "forward": {"rev-vdW-DF2_zero_point_change_to_the_top_eV": -0.08, "rev-vdW-DF2_prefactor_over_the_top_at_300_°C_per_s": "6.6e+11", "log10_rate_constant_per_s": {"rev-vdW-DF2": [-16.5, -11.6, -8.1], "r²SCAN+rVV10": [-17.6, -12.5, -8.9], "optB88-vdW": [-17.1, -12.0, -8.5], "RPBE": [-19.7, -14.1, -10.3], "range": [3.2, 2.5, 2.2], "range_without_RPBE": [1.1, 0.9, 0.8]}}, "backward": {"rev-vdW-DF2_zero_point_change_to_the_top_eV": -0.05, "rev-vdW-DF2_prefactor_over_the_top_at_300_°C_per_s": "1.0e+13", "log10_rate_constant_per_s": {"rev-vdW-DF2": [-0.3, 2.1, 3.7], "r²SCAN+rVV10": [-0.7, 1.8, 3.5], "optB88-vdW": [-1.8, 0.9, 2.7], "RPBE": [2.9, 4.7, 6.0], "range": [4.7, 3.8, 3.3], "range_without_RPBE": [1.5, 1.2, 1.0]}}, "from_the_gas": {"about": "Of an ideal gas that is trapped at every collision, and then either leaves or takes this step, on 15 sites a nm².", "collisions_per_site_and_s_at_10_Pa": [15000.0, 14000.0, 13000.0], "log10_chance_per_collision": {"rev-vdW-DF2": [-10.9, -9.6, -8.7], "r²SCAN+rVV10": [-10.1, -9.0, -8.2], "optB88-vdW": [-11.9, -10.4, -9.4], "RPBE": [-17.9, -15.4, -13.7], "range": [7.8, 6.4, 5.5], "range_without_RPBE": [1.8, 1.4, 1.2]}}}, "in_rev-vdW-DF2": {"apart": {"CO*": "C to 1 Co", "C*": "C to 3 Co and 2 Si", "O*": "O to 1 Co and 2 Si"}, "along_the_path": {"before": {"eV_against_the_top_on_the_structures_mesh": -2.76, "parting_C1–O2_Å": 1.16, "bonded": "C to 1 Co"}, "top": {"eV_against_the_top_on_the_structures_mesh": 0.0, "parting_C1–O2_Å": 1.86, "bonded": "C to 2 Co and 1 Si; O to 1 Co and 1 Si"}, "after": {"eV_against_the_top_on_the_structures_mesh": -0.68, "parting_C1–O2_Å": 2.96, "bonded": "C to 2 Co and 2 Si; O to 1 Co and 1 Si"}}, "at_the_top": {"bonds_to_the_slab_Å": {"C1–Co(s)": [1.81, 1.82], "C1–Si(s)": [2.13], "O2–Si(s)": [1.71], "O2–Co(s)": [2.02]}, "bader_charge_e": -1.78, "bader_charges_e": {"C1": -0.61, "O2": -1.16}, "work_function_eV": {"clean": 4.79, "with_it": 5.07}, "d_band_centre_of_the_bonded_atoms_when_clean_eV": -1.15, "moment_of_the_cell_μB": 0.36, "largest_move_of_a_slab_atom_Å": 0.27, "wavenumbers_cm-1": "394i 260 290 466 560 604", "structure_Å": "C1 0.00 0.00 0.58; O2 1.20 1.28 1.20; Co(s) 0.79 -0.80 -0.84; Si(s) -0.39 1.56 -0.82; Co(s) -1.72 -0.12 0.02; Si(s) 2.37 0.72 0.08; Co(s) 1.20 2.94 0.05"}}, "notes": ["No barrier was sought between the gas and its adsorbed state."], "doubts": ["Some of these results are doubtful; see the notes after them."], "notes_on_the_results": {"doubts": ["C* moves an atom of the slab by 0.83 Å, so it doesn't simply lie on the face as that was cut.", "The top has a moment, but r²SCAN+rVV10 would make the whole slab a magnet. So that method ran without spin, and its energy includes rev-vdW-DF2's change with spin, of -0.00 eV."]}, "run_times": ["a search for a fragment's poses with the learned potential PET-MAD (98 atoms): 271 s on 16 vCPUs (AMD EPYC).", "a search for a step's saddles with the learned potential PET-MAD (98 atoms): 1,142 s on 16 vCPUs (AMD EPYC).", "rev-vdW-DF2 search for a saddle and its ends in our DFT code, with the learned potential PET-MAD choosing the steps, 2 runs (98 atoms): 923 to 1,181 s each on 16 vCPUs (AMD EPYC).", "rev-vdW-DF2 relaxation of a slab in our DFT code (96 atoms): 26 s on 16 vCPUs (AMD EPYC).", "rev-vdW-DF2 single point on a slab in our DFT code, with a search for lower electronic states, 4 runs (96 to 98 atoms): 20 to 897 s each on 16 vCPUs (AMD EPYC).", "r²SCAN+rVV10 single point on a slab in our DFT code, with a search for lower electronic states, 2 runs (96 to 98 atoms): 140 to 212 s each on 16 vCPUs (AMD EPYC).", "optB88-vdW single point on a slab in our DFT code, with a search for lower electronic states, 2 runs (96 to 98 atoms): 38 to 1,454 s each on 16 vCPUs (AMD EPYC).", "RPBE single point on a slab in our DFT code, with a search for lower electronic states, 2 runs (96 to 98 atoms): 33 to 1,187 s each on 16 vCPUs (AMD EPYC).", "searches for saddles and their ends with a learned potential, and not DFT (98 atoms): 18 s on one shared H100.", "rev-vdW-DF2 force constants of an adsorbate by finite differences in our DFT code (98 atoms): 283 s on 16 vCPUs (AMD EPYC)."]}